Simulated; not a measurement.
{"title": "Infrared bands before and after a step. Ligand exchange on a hydrogen-ended face, on Si(111), with one H on each top Si atom: Hf(NEtMe)₄ binds at Si–H and loses NEtMe as HNEtMe", "sort": "ligand exchange on a hydrogen-ended face", "process": "Steps of this sort occur in a precursor's half-cycle of atomic layer deposition. These molecules and this surface are one of many combinations that were calculated for comparison, and need not be a working process.", "equation": "Si–H* + Hf(NEtMe)₄ → Si–Hf(NEtMe)₃* + HNEtMe", "notation": "A star marks what is bound to the surface. NEtMe is ethylmethylamido.", "surface": "Si(111), with one H on each top Si atom", "molecules": ["Hf(NEtMe)₄, tetrakis(ethylmethylamido)hafnium (TEMAH)", "HNEtMe, ethylmethylamine"], "series": [{"series": "on several surfaces: Hf(NEtMe)₄ binds at X–H and loses NEtMe as HNEtMe", "what_changes": "the surface", "here": "Si(111), with one H on each top Si atom"}, {"series": "on Si(111), with one H on each top Si atom: HfL₄ binds at Si–H and loses L as HL", "what_changes": "the ligand L", "here": "NEtMe"}], "method": {"structures": "The slab was cut from the bulk crystal, with 3 bilayers and an H-capped back. The lowest bilayer and its H are held. The cell has r²SCAN+rVV10's own lattice constants. A learned potential (or in a few steps a rule) proposed the step's product, and r²SCAN+rVV10 in our DFT code relaxed it and the surface before the step. Lower forms may exist. The periodic cell is 11.53 by 11.53 Å at 120°, with about 10 Å of vacuum along z. For this record each method relaxed all but the 27 held atoms again, in that same cell, by our quasi-Newton optimiser on VASP's forces, to 0.015 eV/Å unless a doubt says otherwise.", "dft": "Plane-wave PAW DFT in VASP 6.6.1, with a cutoff of 520 eV, a 2×2 mesh of k-points shifted from Γ by 0.5 and 0.5 of a step, Gaussian smearing of 0.01 eV, a dipole correction, and no spin unless a note says so. A value is r²SCAN+rVV10's unless it names another method.", "vibrations": "Each method's force constants are from central differences of its forces, at ±0.03 Å, or ±0.015 Å for an H on C, N, O, F or another H. Only the atoms whose positions are listed move: the added and the reacting groups, some other groups whose bond to H the step stretches, shortens or turns, and some of the atoms that hold them. The others are held in place, and atoms that a translation of the slab relates share their constants.", "bands": "A band gathers nearby modes with one assignment, and gives their summed intensity and their mean wavenumber, weighted by the intensities of r²SCAN+rVV10's modes. Another method's modes, and those with every moving H replaced by D, are matched by overlap, and left out where that is poor. Modes under 300 cm⁻¹ aren't given, nor the slab's own, nor most that are dark because like groups move out of phase. A band's coupling is the kinetic energy that the held neighbours would have as free masses, as a share of its own. It's stated from 4%, where the band is less sure, and the band is left out from 8%, or from 30% for a ligand's own motion. Some that are given still lie among the slab's own phonons, and would mix with them.", "assignments": "Our code makes the assignments, by each bond's share of the potential energy and the bends' kinetic energies. Shares are rough for bends, and for bonds in a ring or a bridge, so a name with a share under half is unsure too. “On” lists a group's bonded neighbours, and a dash says nothing of a bond's order. Symmetric and antisymmetric compare a bridge's bonds to like atoms, and otherwise the like bonds of the atom that is named first. A skeletal bend changes the directions of the named atom's bonds to heavy atoms. Its share is scaled down above 1100 cm⁻¹, where such motion is mostly recoil. A force constant is the Cartesian one between the bond's two atoms, along the bond, and not a valence one.", "intensities": "An intensity is the usual double-harmonic one, per mole of cells, for only the named directions of the field. The normal one is from the slope of the whole cell's dipole, so it includes the slab's screening, and is that for a field in the vacuum. That slope is found from the forces in fields of ±0.1 V/Å. The in-plane one sums both directions, from PBEsol's Born charges by perturbation theory, with no dipole correction. These are rough on so few k-points, and what their sum misses zero by is taken off the slab's own heavy atoms. ", "anharmonicity": "“With anharmonicity” is an estimate for stretches of H, which takes each bond as a Morse oscillator whose exponent is from DFT's forces at ±0.06 Å, with one exponent for all of a carbon's H. It's rough for hydrogen-bonded groups."}, "known_errors": ["Against 31 measured bands of groups on semiconductors, r²SCAN+rVV10's wavenumbers (with anharmonicity for stretches of H, and otherwise harmonic) are a median 0.6% off, or 12 cm⁻¹, with 12 too high. 30 are within 6%, and the worst is 7% off. Of 23 differences of 20 cm⁻¹ or more between like bands, 23 have the right sign, and their median error is 30%. That passed our marks, which were a median of 2.5%, nine in ten within 6%, four signs in five, and differences to 50%.", "Intensities weren't checked on surfaces. In 21 measured bands of 8 small gases, r²SCAN+rVV10's are a median 18% off, and lie between 0.7 and 1.6 times the measured ones, which are themselves unsure by 10 to 20%.", "On 10 structures, letting one more shell of atoms move moved the bands above 1200 cm⁻¹ by a median of under 0.1% (at most 0.9%), and moved or split the lower ones by a median 0.7% (at most 7.4%). The former's intensities of over 10 km/mol changed by a median of under 1% (at most 87%).", "On 10 structures, a cutoff of 800 eV with finer grids (or on a metal a finer k-mesh and semicore shells) moved the bands above 1200 cm⁻¹ by a median 0.4% (at most 0.9%), and moved or split the lower ones by a median 0.2% (at most 2.1%). The former's intensities of over 10 km/mol changed by a median 3% (at most 25%).", "Wavenumbers are unscaled, and are for this one structure at rest, with its periodic images moving in phase. Overtones, Fermi resonances, line widths, temperature, other conformers and sites, and coupling to groups that are held are all left out."], "before_the_step": {"moving_atoms": "Si₅H₅", "modes_given": "15 of 30", "bands": [{"assignment": "Si–H stretch of SiH on three Si", "at": "Si47 Si49 Si51 Si53 Si54", "modes": 5, "harmonic_per_cm": {"r²SCAN+rVV10": 2149, "rev-vdW-DF2": 2074, "PBEsol": 2090}, "range_per_cm": [2142, 2149], "with_anharmonicity_per_cm": 2068, "harmonic_with_D_per_cm": 1546, "in_plane_intensity_km_per_mol": {"PBEsol": 0.0}, "bond_Å": {"r²SCAN+rVV10": 1.495, "rev-vdW-DF2": 1.508, "PBEsol": 1.509}, "force_constant_eV_per_Å2": 15.9}, {"assignment": "bend of SiH on three Si", "at": "Si47 Si49 Si51 Si53 Si54", "modes": 10, "harmonic_per_cm": {"r²SCAN+rVV10": 627, "rev-vdW-DF2": 601, "PBEsol": 591}, "range_per_cm": [622, 638], "harmonic_with_D_per_cm": 467, "normal_intensity_km_per_mol": {"r²SCAN+rVV10": 0.0, "rev-vdW-DF2": 0.0, "PBEsol": 0.0}}], "agreement": "rev-vdW-DF2's wavenumbers lie a mean 3.8% below r²SCAN+rVV10's. PBEsol's wavenumbers lie a mean 4.2% below r²SCAN+rVV10's.", "positions_Å": "Si47 1.92 7.77 13.27; Si49 -3.84 4.44 13.27; Si51 -7.68 11.09 13.27; Si53 -1.92 7.77 13.27; Si54 -3.84 11.09 13.27; H65 1.92 7.77 14.77; H67 -3.84 4.44 14.77; H69 -7.68 11.10 14.77; H71 -1.92 7.77 14.77; H72 -3.84 11.09 14.77"}, "after_the_step": {"moving_atoms": "HfSi₅C₉H₂₈N₃", "modes_given": "95 of 138", "bands": [{"assignment": "antisymmetric C–H stretch of CH₃ on C", "at": "C86 C98 C110", "modes": 6, "harmonic_per_cm": {"r²SCAN+rVV10": 3091, "rev-vdW-DF2": 3006, "PBEsol": 3027}, "range_per_cm": [3085, 3096], "by_field_per_cm": {"normal": 3087, "in_plane": 3092}, "with_anharmonicity_per_cm": 2962, "harmonic_with_D_per_cm": 2289, "normal_intensity_km_per_mol": {"r²SCAN+rVV10": 39, "rev-vdW-DF2": 35, "PBEsol": 26}, "in_plane_intensity_km_per_mol": {"PBEsol": 110}, "bond_Å": {"r²SCAN+rVV10": 1.094, "rev-vdW-DF2": 1.102, "PBEsol": 1.103}, "force_constant_eV_per_Å2": 29.7}, {"assignment": "C–H stretch of CH₂ on C and N", "at": "C87 C99 C111", "modes": 3, "harmonic_per_cm": {"r²SCAN+rVV10": 3044, "rev-vdW-DF2": 2965, "PBEsol": 2972}, "with_anharmonicity_per_cm": 2909, "harmonic_with_D_per_cm": 2249, "normal_intensity_km_per_mol": {"r²SCAN+rVV10": 3.6, "rev-vdW-DF2": 3.6, "PBEsol": 2.8}, "in_plane_intensity_km_per_mol": {"PBEsol": 27}, "bond_Å": {"r²SCAN+rVV10": 1.095, "rev-vdW-DF2": 1.103, "PBEsol": 1.106}, "force_constant_eV_per_Å2": 29.0}, {"assignment": "antisymmetric C–H stretch of CH₃ on N", "at": "C89 C101 C113", "modes": 6, "harmonic_per_cm": {"r²SCAN+rVV10": 3013, "rev-vdW-DF2": 2932, "PBEsol": 2929}, "range_per_cm": [2998, 3020], "by_field_per_cm": {"normal": 3001, "in_plane": 3015}, "with_anharmonicity_per_cm": 2878, "harmonic_with_D_per_cm": 2230, "normal_intensity_km_per_mol": {"r²SCAN+rVV10": 43, "rev-vdW-DF2": 32, "PBEsol": 31}, "in_plane_intensity_km_per_mol": {"PBEsol": 190}, "bond_Å": {"r²SCAN+rVV10": 1.099, "rev-vdW-DF2": 1.108, "PBEsol": 1.111}, "force_constant_eV_per_Å2": 27.9}, {"assignment": "symmetric C–H stretch of CH₃ on C", "at": "C86 C98 C110", "modes": 3, "harmonic_per_cm": {"r²SCAN+rVV10": 3010, "rev-vdW-DF2": 2933, "PBEsol": 2947}, "with_anharmonicity_per_cm": 2881, "harmonic_with_D_per_cm": 2163, "normal_intensity_km_per_mol": {"r²SCAN+rVV10": 0.0, "rev-vdW-DF2": 0.1, "PBEsol": 0.4}, "in_plane_intensity_km_per_mol": {"PBEsol": 140}, "bond_Å": {"r²SCAN+rVV10": 1.094, "rev-vdW-DF2": 1.103, "PBEsol": 1.103}, "force_constant_eV_per_Å2": 29.7}, {"assignment": "C–H stretch of CH₂ on C and N", "at": "C87 C99 C111", "modes": 3, "harmonic_per_cm": {"r²SCAN+rVV10": 2943, "rev-vdW-DF2": 2863, "PBEsol": 2873}, "with_anharmonicity_per_cm": 2808, "harmonic_with_D_per_cm": 2148, "normal_intensity_km_per_mol": {"r²SCAN+rVV10": 130, "rev-vdW-DF2": 130, "PBEsol": 110}, "in_plane_intensity_km_per_mol": {"PBEsol": 30}, "bond_Å": {"r²SCAN+rVV10": 1.102, "rev-vdW-DF2": 1.111, "PBEsol": 1.113}, "force_constant_eV_per_Å2": 27.0}, {"assignment": "symmetric C–H stretch of CH₃ on N", "at": "C89 C101 C113", "modes": 3, "harmonic_per_cm": {"r²SCAN+rVV10": 2934, "rev-vdW-DF2": 2857, "PBEsol": 2855}, "with_anharmonicity_per_cm": 2798, "harmonic_with_D_per_cm": 2105, "normal_intensity_km_per_mol": {"r²SCAN+rVV10": 4.1, "rev-vdW-DF2": 2.9, "PBEsol": 10}, "in_plane_intensity_km_per_mol": {"PBEsol": 140}, "bond_Å": {"r²SCAN+rVV10": 1.101, "rev-vdW-DF2": 1.109, "PBEsol": 1.112}, "force_constant_eV_per_Å2": 27.6}, {"assignment": "Si–H stretch of SiH on three Si", "at": "Si51 Si53", "modes": 2, "harmonic_per_cm": {"r²SCAN+rVV10": 2189, "rev-vdW-DF2": 2119, "PBEsol": 2099}, "with_anharmonicity_per_cm": 2116, "harmonic_with_D_per_cm": 1573, "in_plane_intensity_km_per_mol": {"PBEsol": 0.7}, "bond_Å": {"r²SCAN+rVV10": 1.491, "rev-vdW-DF2": 1.503, "PBEsol": 1.508}, "force_constant_eV_per_Å2": 16.0}, {"assignment": "Si–H stretch of SiH on three Si", "at": "Si47 Si54", "modes": 2, "harmonic_per_cm": {"r²SCAN+rVV10": 2118, "rev-vdW-DF2": 2043, "PBEsol": 2064}, "range_per_cm": [2113, 2122], "with_anharmonicity_per_cm": 2037, "harmonic_with_D_per_cm": 1523, "in_plane_intensity_km_per_mol": {"PBEsol": 0.0}, "bond_Å": {"r²SCAN+rVV10": 1.5, "rev-vdW-DF2": 1.513, "PBEsol": 1.512}, "force_constant_eV_per_Å2": 15.4}, {"assignment": "antisymmetric deformation of CH₃ on N", "at": "C89 C101 C113", "modes": 3, "harmonic_per_cm": {"r²SCAN+rVV10": 1502, "rev-vdW-DF2": 1456, "PBEsol": 1432}, "harmonic_with_D_per_cm": 1073, "normal_intensity_km_per_mol": {"r²SCAN+rVV10": 15, "rev-vdW-DF2": 15, "PBEsol": 20}, "in_plane_intensity_km_per_mol": {"PBEsol": 40}}, {"assignment": "scissor of CH₂ on C and N", "at": "C87 C99", "share_percent": 44, "mixed_with": "antisymmetric deformation of CH₃ on C (43%)", "modes": 2, "harmonic_per_cm": {"r²SCAN+rVV10": 1491, "rev-vdW-DF2": 1448, "PBEsol": 1424}, "normal_intensity_km_per_mol": {"r²SCAN+rVV10": 1.1, "rev-vdW-DF2": 0.7, "PBEsol": 0.5}, "in_plane_intensity_km_per_mol": {"PBEsol": 0.6}}, {"assignment": "antisymmetric deformation of CH₃ on C", "at": "C86 C98 C110", "share_percent": 65, "mixed_with": "scissor of CH₂ on C and N (27%)", "modes": 7, "harmonic_per_cm": {"r²SCAN+rVV10": 1473, "rev-vdW-DF2": 1430, "PBEsol": 1407}, "range_per_cm": [1466, 1490], "harmonic_with_D_per_cm": 1062, "normal_intensity_km_per_mol": {"r²SCAN+rVV10": 0.9, "rev-vdW-DF2": 1.0, "PBEsol": 1.7}, "in_plane_intensity_km_per_mol": {"PBEsol": 38}}, {"assignment": "umbrella of CH₃ on N", "at": "C89 C101 C113", "share_percent": 74, "mixed_with": "antisymmetric deformation of CH₃ on N (19%)", "modes": 3, "harmonic_per_cm": {"r²SCAN+rVV10": 1442, "rev-vdW-DF2": 1402, "PBEsol": 1379}, "normal_intensity_km_per_mol": {"r²SCAN+rVV10": 0.3, "rev-vdW-DF2": 2.2, "PBEsol": 3.3}, "in_plane_intensity_km_per_mol": {"PBEsol": 40}}, {"assignment": "antisymmetric deformation of CH₃ on N", "at": "C89 C101 C113", "share_percent": 67, "mixed_with": "umbrella of CH₃ on N (20%)", "modes": 3, "harmonic_per_cm": {"r²SCAN+rVV10": 1437, "rev-vdW-DF2": 1397, "PBEsol": 1367}, "harmonic_with_D_per_cm": 1034, "normal_intensity_km_per_mol": {"r²SCAN+rVV10": 7.8, "rev-vdW-DF2": 4.8, "PBEsol": 6.5}, "in_plane_intensity_km_per_mol": {"PBEsol": 29}}, {"assignment": "umbrella of CH₃ on C", "at": "C86 C98 C110", "modes": 3, "harmonic_per_cm": {"r²SCAN+rVV10": 1379, "rev-vdW-DF2": 1346, "PBEsol": 1324}, "range_per_cm": [1379, 1384], "normal_intensity_km_per_mol": {"r²SCAN+rVV10": 0.4, "rev-vdW-DF2": 0.4, "PBEsol": 0.1}, "in_plane_intensity_km_per_mol": {"PBEsol": 91}}, {"assignment": "wag of CH₂ on C and N", "at": "C87 C99 C111", "share_percent": 75, "modes": 3, "harmonic_per_cm": {"r²SCAN+rVV10": 1363, "rev-vdW-DF2": 1325, "PBEsol": 1306}, "normal_intensity_km_per_mol": {"r²SCAN+rVV10": 2.8, "rev-vdW-DF2": 2.5, "PBEsol": 3.8}, "in_plane_intensity_km_per_mol": {"PBEsol": 69}}, {"assignment": "twist of CH₂ on C and N", "at": "C87 C99 C111", "share_percent": 60, "modes": 3, "harmonic_per_cm": {"r²SCAN+rVV10": 1333, "rev-vdW-DF2": 1291, "PBEsol": 1277}, "normal_intensity_km_per_mol": {"r²SCAN+rVV10": 1.1, "rev-vdW-DF2": 1.4, "PBEsol": 1.0}, "in_plane_intensity_km_per_mol": {"PBEsol": 17}}, {"assignment": "rock of CH₃ on N", "at": "C89 C101 C113", "share_percent": 34, "mixed_with": "rock of CH₃ on C (18%)", "modes": 3, "harmonic_per_cm": {"r²SCAN+rVV10": 1237, "rev-vdW-DF2": 1200, "PBEsol": 1199}, "normal_intensity_km_per_mol": {"r²SCAN+rVV10": 12, "rev-vdW-DF2": 12, "PBEsol": 19}, "in_plane_intensity_km_per_mol": {"PBEsol": 200}}, {"assignment": "N–C stretch of CH₂ on C and N", "at": "C87 C99 C111", "share_percent": 36, "mixed_with": "N–C stretch of CH₃ on N (26%)", "modes": 3, "harmonic_per_cm": {"r²SCAN+rVV10": 1175, "rev-vdW-DF2": 1146, "PBEsol": 1166}, "normal_intensity_km_per_mol": {"r²SCAN+rVV10": 12, "rev-vdW-DF2": 9.9, "PBEsol": 3.6}, "in_plane_intensity_km_per_mol": {"PBEsol": 86}, "bond_Å": {"r²SCAN+rVV10": 1.454, "rev-vdW-DF2": 1.46, "PBEsol": 1.45}, "force_constant_eV_per_Å2": 18.9}, {"assignment": "rock of CH₃ on N", "at": "C89 C101 C113", "share_percent": 50, "mixed_with": "rock of CH₃ on C (21%)", "modes": 6, "harmonic_per_cm": {"r²SCAN+rVV10": 1110, "rev-vdW-DF2": 1077, "PBEsol": 1067}, "range_per_cm": [1094, 1119], "by_field_per_cm": {"normal": 1114, "in_plane": 1103}, "normal_intensity_km_per_mol": {"r²SCAN+rVV10": 12, "rev-vdW-DF2": 10, "PBEsol": 8.0}, "in_plane_intensity_km_per_mol": {"PBEsol": 2.5}}, {"assignment": "C–C stretch of CH₃ on C", "at": "C86 C98 C110", "share_percent": 32, "mixed_with": "rock of CH₃ on C (27%)", "modes": 3, "harmonic_per_cm": {"r²SCAN+rVV10": 1071, "rev-vdW-DF2": 1041, "PBEsol": 1045}, "normal_intensity_km_per_mol": {"r²SCAN+rVV10": 0.4, "rev-vdW-DF2": 0.6, "PBEsol": 1.2}, "in_plane_intensity_km_per_mol": {"PBEsol": 5.5}, "bond_Å": {"r²SCAN+rVV10": 1.526, "rev-vdW-DF2": 1.532, "PBEsol": 1.523}, "force_constant_eV_per_Å2": 17.5}, {"assignment": "N–C stretch of CH₃ on N", "at": "C89 C101 C113", "share_percent": 44, "mixed_with": "C–C stretch of CH₃ on C (26%)", "modes": 3, "harmonic_per_cm": {"r²SCAN+rVV10": 985, "rev-vdW-DF2": 962, "PBEsol": 977}, "range_per_cm": [984, 993], "by_field_per_cm": {"normal": 993, "in_plane": 985}, "normal_intensity_km_per_mol": {"r²SCAN+rVV10": 7.7, "rev-vdW-DF2": 7.5, "PBEsol": 9.6}, "in_plane_intensity_km_per_mol": {"PBEsol": 190}, "bond_Å": {"r²SCAN+rVV10": 1.454, "rev-vdW-DF2": 1.459, "PBEsol": 1.449}, "force_constant_eV_per_Å2": 19.5}, {"assignment": "C–C stretch of CH₃ on C", "at": "C86 C98 C110", "share_percent": 31, "mixed_with": "N–C stretch of CH₂ on C and N (19%)", "modes": 3, "harmonic_per_cm": {"r²SCAN+rVV10": 894, "rev-vdW-DF2": 869, "PBEsol": 879}, "range_per_cm": [893, 904], "harmonic_with_D_per_cm": 739, "normal_intensity_km_per_mol": {"r²SCAN+rVV10": 4.0, "rev-vdW-DF2": 4.3, "PBEsol": 1.6}, "in_plane_intensity_km_per_mol": {"PBEsol": 140}, "bond_Å": {"r²SCAN+rVV10": 1.526, "rev-vdW-DF2": 1.532, "PBEsol": 1.523}, "force_constant_eV_per_Å2": 17.5}, {"assignment": "rock of CH₂ on C and N", "at": "C87 C99 C111", "share_percent": 46, "mixed_with": "rock of CH₃ on C (45%)", "modes": 3, "harmonic_per_cm": {"r²SCAN+rVV10": 791, "rev-vdW-DF2": 770, "PBEsol": 760}, "harmonic_with_D_per_cm": 585, "normal_intensity_km_per_mol": {"r²SCAN+rVV10": 0.3, "rev-vdW-DF2": 0.3, "PBEsol": 0.1}, "in_plane_intensity_km_per_mol": {"PBEsol": 16}}, {"assignment": "bend of SiH on three Si", "at": "Si47 Si51 Si53 Si54", "modes": 8, "harmonic_per_cm": {"r²SCAN+rVV10": 626, "rev-vdW-DF2": 602, "PBEsol": 591}, "range_per_cm": [605, 646], "harmonic_with_D_per_cm": 467, "normal_intensity_km_per_mol": {"r²SCAN+rVV10": 0.1, "rev-vdW-DF2": 0.1, "PBEsol": 0.0}}, {"assignment": "antisymmetric Hf–N stretch of N on two C and Hf", "at": "N88 N100", "share_percent": 33, "mixed_with": "rock of CH₃ on C (18%)", "modes": 1, "harmonic_per_cm": {"r²SCAN+rVV10": 582, "rev-vdW-DF2": 567, "PBEsol": 569}, "harmonic_with_D_per_cm": 507, "normal_intensity_km_per_mol": {"r²SCAN+rVV10": 0.0, "rev-vdW-DF2": 0.0, "PBEsol": 0.0}, "bond_Å": {"r²SCAN+rVV10": 2.011, "rev-vdW-DF2": 2.021, "PBEsol": 2.007}, "force_constant_eV_per_Å2": 19.7}, {"assignment": "Hf–N stretch of N on two C and Hf", "at": "N88 N112", "share_percent": 33, "mixed_with": "rock of CH₃ on C (18%)", "modes": 2, "harmonic_per_cm": {"r²SCAN+rVV10": 581, "rev-vdW-DF2": 567, "PBEsol": 568}, "harmonic_with_D_per_cm": 505, "normal_intensity_km_per_mol": {"r²SCAN+rVV10": 0.0, "rev-vdW-DF2": 0.0, "PBEsol": 0.0}, "bond_Å": {"r²SCAN+rVV10": 2.011, "rev-vdW-DF2": 2.021, "PBEsol": 2.007}, "force_constant_eV_per_Å2": 19.7}, {"assignment": "skeletal bend at N on two C and Hf", "at": "N88 N100 N112", "share_percent": 44, "mixed_with": "skeletal bend at Hf on three N and Si (28%)", "modes": 3, "harmonic_per_cm": {"r²SCAN+rVV10": 421, "rev-vdW-DF2": 409, "PBEsol": 403}, "range_per_cm": [415, 423], "harmonic_with_D_per_cm": 373}, {"assignment": "torsion of CH₃ on N", "at": "C101", "share_percent": 38, "mixed_with": "Hf–N stretch of N on two C and Hf (19%); torsion of CH₃ on C (17%)", "modes": 1, "harmonic_per_cm": {"r²SCAN+rVV10": 310, "rev-vdW-DF2": 293, "PBEsol": 287}, "normal_intensity_km_per_mol": {"r²SCAN+rVV10": 0.1, "rev-vdW-DF2": 0.0, "PBEsol": 0.1}, "in_plane_intensity_km_per_mol": {"PBEsol": 6.5}}, {"assignment": "torsion of CH₃ on C", "at": "C86", "share_percent": 26, "mixed_with": "Hf–N stretch of N on two C and Hf (24%); torsion of CH₃ on N (18%)", "modes": 1, "harmonic_per_cm": {"r²SCAN+rVV10": 305, "rev-vdW-DF2": 294, "PBEsol": 287}, "harmonic_with_D_per_cm": 258, "normal_intensity_km_per_mol": {"r²SCAN+rVV10": 0.2, "rev-vdW-DF2": 0.0, "PBEsol": 0.0}, "in_plane_intensity_km_per_mol": {"PBEsol": 7.1}}], "agreement": "rev-vdW-DF2's wavenumbers lie a mean 2.9% below r²SCAN+rVV10's, and it agrees on the order of 64 of 64 pairs of bands 20 to 200 cm⁻¹ apart. PBEsol's wavenumbers lie a mean 3.5% below r²SCAN+rVV10's, and it agrees on the order of 64 of 64 pairs of bands 20 to 200 cm⁻¹ apart.", "positions_Å": "Si47 1.92 7.77 13.25; Si49 7.69 4.44 13.53; Si51 3.84 11.10 13.24; Si53 9.61 7.76 13.24; Si54 7.69 11.09 13.26; H65 1.92 7.77 14.75; H69 3.91 11.07 14.73; H71 9.60 7.84 14.73; H72 7.69 11.09 14.76; Hf73 7.69 4.44 16.36; C86 11.00 1.95 17.24; C87 9.84 2.67 17.92; N88 8.66 2.84 17.08; C89 7.90 1.61 16.89; H90 11.31 2.48 16.33; H91 10.73 0.93 16.94; H92 11.86 1.88 17.91; H93 9.56 2.13 18.83; H94 10.18 3.66 18.24; H95 8.46 0.84 16.34; H96 7.00 1.81 16.29; H97 7.58 1.19 17.85; C98 8.19 8.55 17.23; C99 8.15 7.19 17.92; N100 8.60 6.08 17.08; C101 10.04 6.04 16.89; H102 7.57 8.55 16.33; H103 9.20 8.83 16.94; H104 7.82 9.33 17.91; H105 8.76 7.22 18.83; H106 7.12 6.98 18.24; H107 10.32 5.16 16.29; H108 10.57 5.97 17.85; H109 10.42 6.91 16.35; C110 3.88 2.82 17.24; C111 5.09 3.46 17.92; N112 5.82 4.40 17.08; C113 5.13 5.67 16.89; H114 3.40 2.11 17.91; H115 4.19 2.28 16.34; H116 3.14 3.56 16.94; H117 5.78 2.68 18.24; H118 4.75 3.98 18.83; H119 4.93 6.17 17.85; H120 4.19 5.57 16.34; H121 5.75 6.36 16.29"}, "difference_spectrum": {"about": "r²SCAN+rVV10's harmonic spectrum of the moving groups alone, after the step less before, for a field along the normal, with Gaussian lines 20 cm⁻¹ wide at half height. These are its largest peaks above 1030 cm⁻¹ that come from the bands given, each as the km/mol of one line of the same height. A band that only shifts makes a loss beside a gain, though one of the two can be too low or too weak to be listed. Gases aren't included. Nor are any groups that were held, whose intensities can change by as much or more, as an adsorbate screens or turns them.", "peaks": [{"per_cm": 3087, "gain": 39, "mostly": "antisymmetric C–H stretch of CH₃ on C"}, {"per_cm": 3043, "gain": 3.6, "mostly": "C–H stretch of CH₂ on C and N"}, {"per_cm": 3000, "gain": 40, "mostly": "antisymmetric C–H stretch of CH₃ on N"}, {"per_cm": 2943, "gain": 130, "mostly": "C–H stretch of CH₂ on C and N"}, {"per_cm": 2189, "mostly": "Si–H stretch of SiH on three Si"}, {"per_cm": 2149, "mostly": "Si–H stretch of SiH on three Si"}, {"per_cm": 2118, "mostly": "Si–H stretch of SiH on three Si"}, {"per_cm": 1503, "gain": 16, "mostly": "antisymmetric deformation of CH₃ on N"}, {"per_cm": 1439, "gain": 8.1, "mostly": "antisymmetric deformation of CH₃ on N"}, {"per_cm": 1239, "gain": 12, "mostly": "rock of CH₃ on N"}, {"per_cm": 1172, "gain": 12, "mostly": "N–C stretch of CH₂ on C and N"}, {"per_cm": 1118, "gain": 9.6, "mostly": "rock of CH₃ on N"}], "held_groups": "By PBEsol's forces in fields of ±0.1 V/Å, and with each bond as a local mode, the held bonds' stretches' summed normal intensity goes from 46 to 52 km/mol for 4 Si–H."}, "run_times": ["r²SCAN+rVV10 relaxation in VASP, after a rough warm-up in PBEsol, 2 runs (72 to 108 atoms): 293 to 913 s each on 32 vCPUs (AMD EPYC, Intel Xeon).", "r²SCAN+rVV10 force constants and dipole derivatives by finite differences in VASP, after a rough warm-up in PBEsol, 13 runs (72 to 108 atoms): 911 to 10,535 s each on 32 vCPUs (AMD EPYC, Intel Xeon).", "r²SCAN+rVV10 forces in two fields along the normal in VASP, after a rough warm-up in PBEsol, 2 runs (72 to 108 atoms): 453 to 550 s each on 32 vCPUs (AMD EPYC).", "rev-vdW-DF2 relaxation in VASP, after a rough warm-up in PBEsol, 2 runs (72 to 108 atoms): 355 to 1,866 s each on 16 vCPUs (AMD EPYC).", "rev-vdW-DF2 force constants and dipole derivatives by finite differences in VASP, after a rough warm-up in PBEsol, 7 runs (72 to 108 atoms): 1,441 to 9,215 s each on 16 vCPUs (AMD EPYC, Intel Xeon).", "rev-vdW-DF2 forces in two fields along the normal in VASP, after a rough warm-up in PBEsol, 2 runs (72 to 108 atoms): 496 to 866 s each on 16 vCPUs (AMD EPYC).", "PBEsol relaxation in VASP, after a rough warm-up in PBEsol, 2 runs (72 to 108 atoms): 178 to 649 s each on 16 vCPUs (AMD EPYC).", "PBEsol force constants and dipole derivatives by finite differences in VASP, after a rough warm-up in PBEsol, 7 runs (72 to 108 atoms): 499 to 6,349 s each on 16 vCPUs (AMD EPYC).", "PBEsol Born charges by perturbation theory in VASP, after a rough warm-up in PBEsol, 2 runs (72 to 108 atoms): 1,040 to 3,168 s each on 16 vCPUs (AMD EPYC, Intel Xeon).", "PBEsol forces in two fields along the normal in VASP, after a rough warm-up in PBEsol, 2 runs (72 to 108 atoms): 245 to 539 s each on 16 vCPUs (AMD EPYC)."]}